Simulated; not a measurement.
{"formula": "SrGa2Sb2O7", "space_group": "R32", "property": "orbital make-up of the electronic states", "method": {"name": "r²SCAN, with Löwdin's projections of the states", "program": "our DFT code", "known_error": "In our tests on 61 crystals, our DFT code and VASP agreed within 0.05 eV on a centre and 1 point on a share nine times in ten, but another choice of orbitals often changes a share by 10 to 60% of itself, and typically moves a centre by 0.1 eV, or by 0.3 for an early metal's d and 0.7 for a metal's p."}, "notes": ["Our DFT code projects the states on free atoms' orbitals, made orthogonal by Löwdin's method, and our own script averages over energy, so counts and shares are approximate.", "A shell's centre is the mean energy of the middle 80% of its filled states, over all its element's atoms, and its marks are the means around their 10% and 90% points. Its count includes its share of the bonds, so a formally empty shell has one too.", "What a shell has below the lowest energy that is counted, as in the 2s bands of N, O and F, is left out, so its count can be short.", "Energies are from the valence-band top, and states are counted down to −12 eV, or −17 for Ga 4s and Sb 5s. A shell may have gaps between its marks, so its centre is a mean and needn't be a level. Weight in a distant band can pull a mark far out, and the centre too.", "The shares of the highest filled and the lowest empty state are means over any states that are degenerate with them. Those within 0.3 eV can differ, since a flatter band nearby can outweigh that state.", "The rest of the states lies in shells that aren't named, such as most elements' outer s, or in no orbital, as between the atoms. Most metals' empty p shells aren't projected on, so their neighbours' counts and shares take in part of that weight.", "The empty d shell of Sr is projected on for the shares, and not for the counts.", "The d shell of Sr is wide enough to take in part of the neighbours' states, so its weight in the filled states can be too high.", "These states are calculated without spin–orbit coupling, which would split Sb 5p.", "The remaining notes are on the crystal's structure and ground state.", "The gap in r²SCAN is typically 20 to 30% too narrow, by our tests."], "values": {"filled_shells": {"Ga 4s": {"electrons_per_atom": 0.5, "centre_eV": -5.78, "lower_mark_eV": -7.3, "upper_mark_eV": -4.3}, "Ga 4p": {"electrons_per_atom": 0.8, "centre_eV": -3.51, "lower_mark_eV": -5.6, "upper_mark_eV": -1.8}, "Sb 5s": {"electrons_per_atom": 1.4, "centre_eV": -5.78, "lower_mark_eV": -8.0, "upper_mark_eV": -0.3}, "Sb 5p": {"electrons_per_atom": 1.6, "centre_eV": -3.02, "lower_mark_eV": -4.7, "upper_mark_eV": -0.4}, "O 2p": {"electrons_per_atom": 5.0, "centre_eV": -2.46, "lower_mark_eV": -5.4, "upper_mark_eV": -0.7}}, "shares_within_0.3_eV_of_the_valence_band_top_percent": {"O 2p": 67, "Sb 5s": 15, "Sb 5p": 14, "Sr 4d": 1, "the rest": 2}, "shares_within_0.3_eV_of_the_conduction_band_bottom_percent": {"Sb 5p": 54, "O 2p": 19, "Sr 4d": 5, "Ga 4p": 4, "Ga 4s": 3, "the rest": 15}, "shares_of_the_highest_filled_state_percent": {"O 2p": 58, "Sb 5s": 23, "Sb 5p": 15, "Ga 4p": 1, "the rest": 3}, "shares_of_the_lowest_empty_state_percent": {"Sb 5p": 55, "O 2p": 18, "Sr 4d": 6, "Ga 4p": 4, "Ga 4s": 3, "the rest": 15}}, "structure": {"cell": {"a": 5.422, "c": 23.914}, "sites": [["Sr", "3a", 0, 0, 0], ["Ga", "6c", 0, 0, 0.4249], ["Sb", "6c", 0, 0, 0.2232], ["O", "3b", 0, 0, 0.5], ["O", "18f", 0.0102, 0.6267, 0.9343]], "relaxed_in": "r²SCAN", "starting_structure": "a calculated one, made by putting other elements into a structure from the Materials Project or the Crystallography Open Database and relaxing it with the learned potential PET-OMat"}, "ground_state": {"method": "r²SCAN", "program": "our DFT code", "energy_above_hull_meV_per_atom": 32, "magnetic_order": "none"}, "run_times": {"this_property": ["Our DFT code, r²SCAN single point with density of states, 2 runs (12 atoms, 6×6×6 k-mesh, 12×12×12 k-mesh for the density of states): 24 to 33 s each on 16 vCPUs (AMD EPYC).", "Of these, the runs added for the analysis of the shells (methods run: r²SCAN) used 8.8 vCPU-minutes.", "Of these, the runs added for the analysis of the band edges (methods run: r²SCAN) used 6.4 vCPU-minutes.", "A calculation may also rest on runs that weren't added for it."]}}